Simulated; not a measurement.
{"formula": "La2ZnTi2O8", "space_group": "P-4m2", "property": "orbital make-up of the electronic states", "method": {"name": "r²SCAN, with Löwdin's projections of the states", "program": "our DFT code", "known_error": "In our tests on 61 crystals, our DFT code and VASP agreed within 0.05 eV on a centre and 1 point on a share nine times in ten, but another choice of orbitals often changes a share by 10 to 60% of itself, and typically moves a centre by 0.1 eV, or by 0.3 for an early metal's d and 0.7 for a metal's p."}, "notes": ["Our DFT code projects the states on free atoms' orbitals, made orthogonal by Löwdin's method, and our own script averages over energy, so counts and shares are approximate.", "A shell's centre is the mean energy of the middle 80% of its filled states, over all its element's atoms, and its marks are the means around their 10% and 90% points. Its count includes its share of the bonds, so a formally empty shell has one too.", "What a shell has below the lowest energy that is counted, as in the 2s bands of N, O and F, is left out, so its count can be short.", "In our tests against measurement (in arXiv:1505.05245 and arXiv:2007.11150), r²SCAN put the d states of Zn and Cd 1.6 to 3.2 eV too high.", "Energies are from the valence-band top, and states are counted down to −12 eV, or −17 for Zn 3d. A shell may have gaps between its marks, so its centre is a mean and needn't be a level. Weight in a distant band can pull a mark far out, and the centre too.", "The shares of the highest filled and the lowest empty state are means over any states that are degenerate with them. Those within 0.3 eV can differ, since a flatter band nearby can outweigh that state.", "The rest of the states lies in shells that aren't named, such as most elements' outer s, or in no orbital, as between the atoms. Most metals' empty p shells aren't projected on, so their neighbours' counts and shares take in part of that weight.", "The d shell of La is wide enough to take in part of the neighbours' states, so its weight in the filled states can be too high.", "The f shell of La is empty in the free atom, so its count is mixed in from other states, and its weight in the filled states depends much on the projection.", "The remaining notes are on the crystal's structure and ground state.", "The gap in r²SCAN is typically 20 to 30% too narrow, by our tests."], "values": {"filled_shells": {"La 5d": {"electrons_per_atom": 1.1, "centre_eV": -2.17, "lower_mark_eV": -4.0, "upper_mark_eV": -0.9}, "La 4f": {"electrons_per_atom": 0.2, "centre_eV": -1.3, "lower_mark_eV": -3.3, "upper_mark_eV": -0.4}, "Zn 3d": {"electrons_per_atom": 9.9, "centre_eV": -5.07, "lower_mark_eV": -5.8, "upper_mark_eV": -3.0}, "Ti 3d": {"electrons_per_atom": 2.0, "centre_eV": -3.4, "lower_mark_eV": -4.5, "upper_mark_eV": -1.6}, "O 2p": {"electrons_per_atom": 4.9, "centre_eV": -2.22, "lower_mark_eV": -4.4, "upper_mark_eV": -0.6}}, "shares_within_0.3_eV_of_the_valence_band_top_percent": {"O 2p": 92, "La 4f": 2, "La 5d": 2, "Ti 3d": 1, "the rest": 4}, "shares_within_0.3_eV_of_the_conduction_band_bottom_percent": {"Ti 3d": 95, "O 2p": 3, "La 5d": 1, "La 4f": 1}, "shares_of_the_highest_filled_state_percent": {"O 2p": 95, "La 5d": 2, "La 4f": 2}, "shares_of_the_lowest_empty_state_percent": {"Ti 3d": 98, "La 5d": 1, "La 4f": 1}}, "structure": {"cell": {"a": 3.69, "c": 12.695}, "sites": [["La", "2g", 0, 0.5, 0.3844], ["Zn", "1a", 0, 0, 0], ["Ti", "2g", 0, 0.5, 0.7942], ["O", "2e", 0, 0, 0.2454], ["O", "2f", 0.5, 0.5, 0.2502], ["O", "2g", 0, 0.5, 0.5741], ["O", "2g", 0, 0.5, 0.9353]], "relaxed_in": "r²SCAN", "starting_structure": "a calculated one from the Materials Project"}, "ground_state": {"method": "r²SCAN", "program": "our DFT code", "energy_above_hull_meV_per_atom": 90, "magnetic_order": "none"}, "run_times": {"this_property": ["Our DFT code, r²SCAN single point with density of states (13 atoms, 147 k-points, 1,125-point k-mesh for the density of states): 19 s on 16 vCPUs (AMD EPYC)."]}}